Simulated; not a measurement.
{"formula": "Ba3Mn2PuO9", "space_group": "P-3m1", "property": "relaxed structure and formation energy", "method": {"name": "r²SCAN+U (U = 1.7 eV on Mn)", "program": "dft", "known_error": "On oxides and halides with a U in our tests, it missed measured formation enthalpies by 0.03 eV per atom and volumes by 1% on average."}, "notes": ["A learned potential took the relaxation's first steps, and DFT finished it. No distortion of lower symmetry was looked for, except any that an order of spins or orbitals brings, so the crystal may be unstable against one.", "The hull is built from a list of measured and predicted phases of these elements, in the same method. Most of those were relaxed by a learned potential and then loosely by DFT, which in a few left the potential's cell as it was.", "The energies of the metals with a U, and of O₂, F₂ and Cl₂, each have a shift that is fitted to measured formation enthalpies.", "The density takes Pu's mass number as 244.", "The states at the Fermi level are averaged over about 0.1 eV.", "A label such as Ba1 counts that element's sites, in the structure's order.", "The formation energy is relative to bcc Ba, Mn's fitted energy, distorted δ-Pu (not its usual form, antiferromagnetic in r²SCAN, unlike the real metal) and O₂'s fitted energy.", "Our list of phases has no other structure of this formula, so none was compared.", "A partly filled 5f shell has several states in r²SCAN, and a calculation can end in one that is up to 0.1 eV per atom above the lowest, with another gap and another ranking of the magnetic orders.", "The moments on plutonium are the spins alone, without the orbital moment, which opposes the spin and is usually as large or larger. The real moments on plutonium, and their order, may be quite different, or they may vanish.", "Plutonium has no stable isotope, so this crystal is radioactive.", "r²SCAN+U can choose the wrong magnetic order, or give one to a crystal that really has none."], "caution": "Some of these results are doubtful; see the notes after them.", "values": {"formation_energy_eV_per_atom": -2.812, "energy_above_hull_meV_per_atom": 45, "band_gap_eV": 0.0, "states_at_fermi_level_per_eV_per_atom": 0.06, "unenhanced_sommerfeld_coefficient_mJ_per_K2_per_mol_of_atoms": 0.13, "density_g_per_cm3": 7.32, "volume_Å3_per_atom": 13.76, "magnetic_order": "ferromagnetic", "kind_of_order_is_decided_in_this_method": true, "net_moment_μB_per_formula_unit": 10.0, "formation_energy_with_spin_orbit_eV_per_atom": -2.833, "band_gap_with_spin_orbit_eV": 0.0, "states_at_fermi_level_with_spin_orbit_per_eV_per_atom": null, "dimensions_of_bonding": 3, "is_polar": false, "nearest_neighbours_Å": {"Mn–O": 1.99, "Pu–O": 2.08, "Ba–O": 2.8}, "neighbours": {"Ba1": "12 O (6 at 2.88 and 6 at 2.90 Å) [BaO₁₂ cuboctahedron]", "Ba2": "12 O (3 at 2.80, 6 at 2.89 and 3 at 3.04 Å) [BaO₁₂ cuboctahedron]", "Mn": "6 O (3 at 1.99 and 3 at 2.07 Å) [MnO₆ octahedron]", "Pu": "6 O at 2.08 Å [PuO₆ octahedron]", "O1": "2 Mn at 1.99 Å (180° apart) and 4 Ba (2 at 2.80 and 2 at 2.88 Å)", "O2": "1 Mn at 2.07 Å, 1 Pu at 2.08 Å and 4 Ba (2 at 2.89, 1 at 2.90 and 1 at 3.04 Å)"}, "shortest_distances_of_other_pairs_Å": {"Ba–Mn": 3.35, "Ba–Pu": 3.58, "Mn–Mn": 3.99}, "lowest_mixture_of_other_formulas": [{"formula": "Ba4Mn3PuO12", "space_group": "C2/m", "share_of_atoms": 0.889, "formation_energy_eV_per_atom": -2.785, "structure_is_by_analogy": true}, {"formula": "BaPuO3", "space_group": "Pnma", "share_of_atoms": 0.111, "formation_energy_eV_per_atom": -3.429, "structure_is_from": "the Materials Project"}], "energy_above_that_mixture_meV_per_atom": 45}, "structure": {"cell": {"a": 5.77, "c": 7.161}, "sites": [["Ba", "1a", 0, 0, 0], ["Ba", "2d", "1/3", "2/3", 0.3143], ["Mn", "2d", "1/3", "2/3", 0.8469], ["Pu", "1b", 0, 0, 0.5], ["O", "3e", 0.5, 0, 0], ["O", "6i", 0.1686, 0.8314, 0.6712]], "relaxed_in": "r²SCAN+U (U = 1.7 eV on Mn)", "before_relaxation": {"source": "a calculated one from the Alexandria database", "space_group": "P-3m1", "cell": {"a": 5.88, "c": 7.286}, "sites": [["Ba", "1a", 0, 0, 0], ["Ba", "2d", "1/3", "2/3", 0.3125], ["Mn", "2d", "1/3", "2/3", 0.8484], ["Pu", "1b", 0, 0, 0.5], ["O", "3e", 0.5, 0, 0], ["O", "6i", 0.165, 0.835, 0.6639]]}}, "notes_on_the_results": {"notes": ["The values with spin–orbit coupling rest on a further run, with no atom moved and the spins started along c. All the others leave it out. With Pa to Cm we haven't tested the coupling's effect on the formation energy against measurement, and it can differ much between functionals and between programs. The states vary steeply with energy near the Fermi level, so their average can be far from the density at that level itself.", "Through its 12 O, Ba1 shares faces with 6 Ba, 6 Mn and 2 Pu, and corners with 12 Ba. Through its 12 O, Ba2 shares faces with 6 Ba, 5 Mn and 3 Pu, and corners with 12 Ba. Through its 6 O, Mn shares faces with 8 Ba, and corners with 3 Mn (Mn–O–Mn 180°) and 3 Pu. Through its 6 O, Pu shares faces with 8 Ba, and corners with 6 Mn.", "The Mn ions lie on a symmetry axis and, by a rough count from the net moment, may have their d level partly filled, and only one Jahn–Teller distortion that alternates from ion to ion was tried, on Mn. So r²SCAN+U could have missed a gap that needs such a distortion, or an order of the orbitals or charges.", "Occupations of the d shells' natural orbitals, out of 1 for each spin, with U = 1.7 eV on Mn: Mn, majority 0.99 × 3, 0.74 × 2 and minority 0.18 × 2, 0.08 × 3.", "The electrons with a U may settle in several states, and this is the lowest that a search found in this cell.", "It has no gap, as the valence and conduction bands overlap, by at least 0.25 eV. r²SCAN puts the filled 5f levels of plutonium too high and the empty ones too low, which can close a gap, and then makes its magnetic order unreliable.", "With spin–orbit coupling it has no gap, as the valence and conduction bands, of both spins together, touch. Without it there is none, as they overlap by at least 0.25 eV.", "The crystal comes out as a metal with its U, which suits insulators: a U favours moments, and an order of charges or orbitals that would open a gap can be missed.", "In r²SCAN+U, opposed spins were also started from a structure in which octahedra of Mn had been given a Jahn–Teller distortion. Of those five starts, the lowest that still had large spins opposed to each other relaxes to a state that is antiferromagnetic, with a gap of about 0.6 eV on its k-mesh, and lies 68 meV per Mn or Pu atom above the ground state. From there, the ground state's own order relaxes to no clearly lower state.", "r²SCAN+U can leave a compound of trivalent Mn without a gap, and in another magnetic order, where the real one is an insulating antiferromagnet.", "Its density of states at the Fermi level with spin–orbit coupling isn't given, since the runs for that may have filled the f orbitals differently from the ground state."]}, "run_times": {"relaxation_and_ground_state": ["The learned potential PET-OMat, first guess at the structure, which DFT may not use (15 atoms): 9 s on 4 vCPUs (AMD EPYC).", "r²SCAN+U single point, 17 runs (15 atoms, spin-polarised): from 16 s (36 k-points, light settings) to 1.8 min (4×4×4 k-mesh) on 4 vCPUs (Intel Xeon), summing to 16 min.", "r²SCAN+U single point, 40 runs (spin-polarised): from 16 s (30 atoms, 50 k-points, light settings) to 7.8 min (30 atoms, 90 k-points) on 16 vCPUs, summing to 71 min.", "r²SCAN+U search for the lowest filling of the orbitals, 3 runs (spin-polarised, light settings): from 17 s (15 atoms, 18 k-points) to 16 min (30 atoms, 8 k-points) on 4 vCPUs (Intel Xeon), summing to 18 min.", "r²SCAN+U relaxation, 7 runs (spin-polarised): from 91 s (15 atoms, 243 k-points, 9 steps) to 2.7 h (30 atoms, 90 k-points, 21 steps) on 16 vCPUs, summing to 4.9 h.", "r²SCAN+U single point with band energies, 4 runs (15 atoms, 525 k-points, spin-polarised): from 25 s (bands at 8 k-points) to 78 s (bands at 396 k-points) on 16 vCPUs (Intel Xeon), summing to 3.3 min.", "r²SCAN+U single point with density of states (15 atoms, 100 k-points, 800-point k-mesh for the density of states, spin-polarised): 35 s on 16 vCPUs (Intel Xeon).", "r²SCAN+U+SOC single point with density of states (15 atoms, 100 k-points, 800-point k-mesh for the density of states): 1.9 min on 16 vCPUs (AMD EPYC).", "r²SCAN+U+SOC single point with band energies (15 atoms, 100 k-points, bands at 14 k-points): 58 s on 16 vCPUs (AMD EPYC).", "Together these used 101 vCPU-hours."]}}